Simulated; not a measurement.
{"formula": "ScTaNi2Pt4", "space_group": "Pmm2", "property": "orbital make-up of the electronic states", "method": {"name": "r²SCAN, with Löwdin's projections of the states", "program": "our DFT code", "known_error": "In our tests on 61 crystals, our DFT code and VASP agreed within 0.05 eV on a centre and 1 point on a share nine times in ten, but another choice of orbitals often changes a share by 10 to 60% of itself, and typically moves a centre by 0.1 eV, or by 0.3 for an early metal's d and 0.7 for a metal's p."}, "notes": ["Our DFT code projects the states on free atoms' orbitals, made orthogonal by Löwdin's method, and our own script averages over energy, so counts and shares are approximate.", "A shell's centre is the mean energy of the middle 80% of its filled states, over all its element's atoms, and its marks are the means around their 10% and 90% points. Its count includes its share of the bonds, so a formally empty shell has one too.", "Energies are from the Fermi level, and states are counted down to −12 eV, or −17 for Sc 3d and Ta 5d. A shell may have gaps between its marks, so its centre is a mean and needn't be a level. Weight in a distant band can pull a mark far out, and the centre too.", "Densities of states are of both spins, and are converged to about 5%, except beside narrow peaks and in dips. Those at the Fermi level are averaged over about 0.1 eV, so beside a steep edge they take in its tail.", "The rest of the states lies in shells that aren't named, such as most elements' outer s, or in no orbital, as between the atoms. Most metals' empty p shells aren't projected on, so their neighbours' counts and shares take in part of that weight.", "The d shell of Sc is wide enough to take in part of the neighbours' states, so its weight in the filled states and at the Fermi level can be too high.", "These states are calculated without spin–orbit coupling, which would split Pt 5d and Ta 5d."], "caution": "The crystal's structure or ground state is in some doubt; see the notes after the results.", "structure": {"cell": {"a": 4.411, "b": 5.5, "c": 4.852}, "sites": [["Sc", "1a", 0, 0, 0], ["Ta", "1d", 0.5, 0.5, 0.3128], ["Ni", "1b", 0, 0.5, 0.983], ["Ni", "1c", 0.5, 0, 0.3507], ["Pt", "2g", 0, 0.249, 0.4816], ["Pt", "2h", 0.5, 0.2554, 0.8337]], "relaxed_in": "r²SCAN", "starting_structure": "a calculated one from the Open Quantum Materials Database"}, "values": {"filled_shells": {"Sc 3d": {"electrons_per_atom": 1.9, "centre_eV": -2.87, "lower_mark_eV": -5.8, "upper_mark_eV": -0.5}, "Ta 5d": {"electrons_per_atom": 3.9, "centre_eV": -3.39, "lower_mark_eV": -6.1, "upper_mark_eV": -0.7}, "Ni 3d": {"electrons_per_atom": 8.8, "centre_eV": -1.68, "lower_mark_eV": -3.7, "upper_mark_eV": -0.6}, "Pt 5d": {"electrons_per_atom": 8.9, "centre_eV": -3.78, "lower_mark_eV": -5.8, "upper_mark_eV": -1.4}}, "states_at_the_fermi_level_per_eV_per_atom": 0.54, "mean_states_per_eV_per_atom_in_ranges_from_the_fermi_level": {"−1.5 to 0 eV": 1.23, "−0.3 to 0 eV": 0.57, "0 to 0.3 eV": 0.43, "0 to 1.5 eV": 0.46}, "shares_at_the_fermi_level_percent": {"Ni 3d": 39, "Pt 5d": 23, "Ta 5d": 12, "Sc 3d": 9, "the rest": 18}, "states_at_the_fermi_level_per_eV_per_atom_of_its_element": {"Sc 3d": 0.37, "Ta 5d": 0.51, "Ni 3d": 0.84, "Pt 5d": 0.25}}, "ground_state": {"method": "r²SCAN", "program": "our DFT code", "energy_above_hull_meV_per_atom": 56, "magnetic_order": "antiferromagnetic", "kind_of_order_is_decided_in_this_method": false}, "notes_on_the_results": {"notes": ["Within 1.5 eV of the Fermi level the density of states, per eV and atom and averaged over about 0.1 eV, is highest (1.86) at the lower end of that range. Within 1.5 eV of the Fermi level it is lowest (0.40) at +0.20 eV.", "The remaining notes are on the crystal's structure and ground state.", "The magnetic order is undecided, since the lowest states are too close to rank with confidence. Only some starts reach its moments, and DFT often gives such a metal moments that the real one lacks, so this one's may not be real."]}, "run_times": {"this_property": ["Our DFT code, r²SCAN single point with density of states (16 atoms, 224 k-points, 1,260-point k-mesh for the density of states, spin-polarised): 4.3 min on 16 vCPUs (AMD EPYC)."]}}